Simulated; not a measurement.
{"formula": "Ac2MgN2Br2", "space_group": "I4/mmm", "property": "refractive index and optical absorption", "method": {"name": "r²SCAN+rVV10 by independent particles, moved to HSE06's gap, without excitons, local fields, phonons or spin–orbit coupling", "program": "dft", "known_error": "In our tests on 54 crystals with direct gaps over 1.2 eV, it missed the refractive index measured below the gap by 3% on average, while Abbe numbers were about a quarter too high, and absorption near the edge was often only half the measured."}, "notes": ["The onsets share the error of HSE06's gap. In our tests on 150 semiconductors to which it gave 1 to 4 eV, HSE06 missed the measured gap by 0.3 eV on average, and was up to about 1 eV too narrow in ionic ones.", "Coordinates of k are in the reciprocal axes of the conventional cell."], "caution": "The crystal's structure or ground state is in some doubt; see the notes after the results.", "values": {"refractive_index_at_long_wavelengths": 2.31, "electronic_permittivity": 5.33, "refractive_index_at_589_nm": 2.41, "refractive_index_at_589_nm_by_polarisation": {"across c": 2.37, "along c": 2.49}, "birefringence_at_long_wavelengths": 0.106, "birefringence_at_589_nm": 0.12, "abbe_number": null, "onset_of_direct_absorption_at_1_per_μm_eV": 3.1, "onset_above_band_gap_eV": 1.54, "onset_of_direct_absorption_at_10_per_μm_eV": 3.82, "direct_absorption_at_589_nm_per_μm": 0, "efficiency_of_an_ideal_solar_cell_0.5_μm_thick_by_direct_absorption_percent": 2.7}, "structure": {"cell": {"a": 4.26, "c": 16.565}, "sites": [["Mg", "2a", 0, 0, 0], ["Ac", "4e", 0, 0, 0.4035], ["N", "4c", 0, 0.5, 0], ["Br", "4e", 0, 0, 0.1857]], "relaxed_in": "r²SCAN+rVV10", "starting_structure": "a calculated one from the Alexandria database"}, "ground_state": {"method": "r²SCAN+rVV10", "program": "dft", "energy_above_hull_meV_per_atom": 0, "magnetic_order": "none"}, "notes_on_the_results": {"notes": ["Every transition is moved up by 0.58 eV, which makes the least direct gap 2.13 eV, as in HSE06. The band gap in HSE06 is 1.57 eV, and without phonons nothing is absorbed between the two.", "The transition across r²SCAN+rVV10's least direct gap, at the zone-boundary point k = (0, 0, 1), is weak: its Kane energy 2|p|²/m is 0.01 eV, as a mean over polarisations (0.02 across c and 0.00 along c). That is summed over the 2 transitions within about 0.03 eV of the lowest. The first transition at that point whose mean Kane energy is 1 eV or more lies 2.31 eV higher.", "Direct absorption that is under 1 per μm, but can still matter in a thick piece, begins at the least direct gap of 2.13 eV.", "Some polarisation reaches 1 per μm at 3.05 eV, and at 3.64 eV all of them do, a spread of 0.59 eV. By axis, it is first reached at 3.05 eV across c and 3.64 eV along c. In between, the strongest absorption falls back to 1.2 per μm, at 3.44 eV.", "Up to 9 eV, the mean ε₂, smoothed by 0.1 eV, has peaks of 5.4 at 5.1 eV, 8.4 at 6.7 eV and 8.1 at 8.3 eV.", "The mean index rises by 0.0810 from 656 to 486 nm, for an Abbe number of 17.4, which doesn't count, since the crystal absorbs at or near those wavelengths.", "Sunlight (AM1.5G) offers 26.7 mA/cm² above the band gap of 1.57 eV, of which a film 500 nm thick on a mirror, with no reflection at its front, absorbs 2.4 by direct transitions. With only the radiative loss of a perfect absorber with that gap, a film's efficiency would be 2.7%. With so indirect a gap a real film also absorbs with a phonon's help, as silicon does, and could be far more efficient.", "The remaining notes are on the crystal's structure and ground state.", "The crystal's strongest bonds, judged by their lengths, formed layers before its relaxation, and now form a three-dimensional network.", "At its size, the gap in r²SCAN+rVV10 is typically 20 to 40% too narrow, by our tests, and can be under half the real one."]}, "run_times": {"this_property": ["HSE06 single point with band energies (7 atoms, 147 k-points, bands at 3 k-points): 10 s on 16 vCPUs (AMD EPYC).", "r²SCAN+rVV10 single point with independent-particle optics, 2 runs (7 atoms, 147 k-points): 23 s (1 k-point for the optics, 37 empty bands) and 1.9 min (53 empty bands, k·p interpolation between the k-points) on 4 vCPUs (Intel Xeon).", "Together these used 12 vCPU-minutes."]}}